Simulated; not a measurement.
{"formula": "TlCoVCl6", "space_group": "C2", "property": "magnetic ordering temperature, exchange couplings and magnons", "method": {"name": "r²SCAN+U+rVV10 (U = 2.3 eV on Co and 1 eV on V) fit to collinear orders' energies, with a classical Monte Carlo", "program": "The DFT code and UppASD 6.0.2", "known_error": "On oxides and fluorides with a U it was mostly too low, and came within a quarter of the measured ordering temperature for 7 of 9 in our first test but only 1 of 11 in a second, where it gave 0.1 to 2 times the measured one, and it was far too high for a ferromagnetic iodide."}, "notes": ["These values belong to the calculated collinear order, which may well not be the real one, and another order would have others.", "The couplings are from the energies of collinear orders, with the relaxed crystal held. 18 runs were made, in cells of up to 36 atoms. The k-meshes have 12 to 24 points.", "The magnons are from linear spin-wave theory without anisotropy.", "The Curie–Weiss temperature is much rougher than an ordering temperature, and can have the wrong sign where couplings compete.", "A coupling's neighbours are the number of such pairs that an atom of its first site has, on average.", "With a U the couplings and magnons may still be too strong. Classical spins order too low, which can hide that in the temperature.", "The values leave out spin–orbit coupling.", "The remaining notes are on the crystal's structure and ground state.", "In our tests on five chlorides and bromides, the gap in r²SCAN with a U was up to 1.5 eV too narrow.", "r²SCAN+U+rVV10 can choose the wrong magnetic order, or give one to a crystal that really has none.", "With a U, an order of the d orbitals can distort a crystal far more than it really does."], "caution": "Some of these results are doubtful; see the notes after them.", "structure": {"cell": {"a": 6.291, "b": 10.858, "c": 6.94, "beta": 90.89}, "sites": [["Tl", "2a", 0, 0, 0], ["Co", "2b", 0, 0.669, 0.5], ["V", "2b", 0, 0.3331, 0.5], ["Cl", "4c", 0.1199, 0.4988, 0.703], ["Cl", "4c", 0.1823, 0.1903, 0.7008], ["Cl", "4c", 0.1894, 0.8184, 0.6975]], "relaxed_in": "r²SCAN+U+rVV10 (U = 2.3 eV on Co and 1 eV on V)", "starting_structure": "a calculated one from the Alexandria database"}, "values": {"neel_temperature_K": 6.8, "mean_field_temperature_K": 17, "curie_weiss_temperature_K": -14, "model_keeps_the_order": true, "magnon_bandwidth_meV": 4.5, "fastest_magnon_speed_km_per_s": 1.4, "slowest_magnon_speed_km_per_s": 0.6, "mean_spins_with_what_they_induce_μB": {"Co": 3.0, "V": 2.0}, "chief_couplings": [{"pair": "Co–V", "distance_Å": 3.61, "neighbours": 2, "spins": "opposed", "J_meV": -1.99}, {"pair": "Co–V", "distance_Å": 3.65, "neighbours": 1, "spins": "parallel", "J_meV": 0.45}, {"pair": "Co–V", "distance_Å": 7.21, "neighbours": 1, "spins": "parallel", "J_meV": -0.13}, {"pair": "Co–Co", "distance_Å": 6.94, "neighbours": 2, "spins": "opposed", "J_meV": -0.15}]}, "ground_state": {"method": "r²SCAN+U+rVV10", "program": "dft", "energy_above_hull_meV_per_atom": 35, "magnetic_order": "antiferromagnetic", "kind_of_order_is_decided_in_this_method": false}, "notes_on_the_results": {"notes": ["They are fitted to E = −Σ J e·e over pairs of unit vectors, so a positive J favours parallel spins. There are 10 couplings, out to 7.3 Å, which take in those of longer bonds. Of the couplings, 6 are too small to tell from none, and taken as none. The fit misses the energies by 0.07 meV per spin, where those energies span 4.4 meV per spin. With only 7 of the couplings it misses by 0.08, so the others may be standing in for something else, and the results are rough.", "All of one atom's couplings add up to: Co +4.61, V +4.31 meV. In such a sum each counts as positive where it favours this order. In the model, parallel spins lie 4.1 meV per spin above this order, with the structure held.", "In the model this order is stable against every small turn, so no spiral, canting or other order lies lower.", "With the same couplings, quantum spins that all had one S would have mean-field and Curie–Weiss temperatures (S + 1)/S times as large as these classical ones. But the model's moments differ in size, and if the real spins do too, no such factor holds.", "The remaining notes are on the crystal's structure and ground state.", "The crystal's relaxation began in space group P312 with 9 atoms in the primitive cell, and didn't keep that symmetry.", "The magnetic order is undecided, since the lowest states are too close to rank with confidence.", "The gap depends on the order: in r²SCAN+U+rVV10 and on the same k-points, another state, with a net moment of 1.0 μB per formula unit, has a gap that is 0.18 eV narrower."]}, "run_times": {"this_property": ["r²SCAN+U+rVV10 single point, 18 runs (spin-polarised): from 10 s (18 atoms, 24 k-points) to 75 s (36 atoms, 12 k-points) on 16 vCPUs, summing to 10 min.", "UppASD, classical Heisenberg Monte Carlo temperature scan with the model's ground state and spin waves (4 spins and 10 couplings per cell, supercells of some thousands of spins): 18 s on 16 vCPUs (Intel Xeon).", "Together these used 2.7 vCPU-hours."]}}